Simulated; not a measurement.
{"formula": "Mn3As7", "space_group": "Im-3m", "property": "relaxed structure and formation energy", "method": {"name": "r²SCAN", "program": "dft", "known_error": "On magnetic metals in our tests, it missed measured formation enthalpies by 0.08 eV per atom and volumes by 2% on average. Its competing phases and elements may have used any of our builds. Put on one zero, their energies agreed within 0.13 meV per atom in nine of ten, but about one magnetic run in fifty ended in another state."}, "notes": ["A learned potential took the relaxation's first steps, and DFT finished it. No distortion of lower symmetry was looked for, except any that an order of spins or orbitals brings, so the crystal may be unstable against one.", "The hull is built from a list of measured and predicted phases of these elements, in the same method. Most of those were relaxed by a learned potential and then loosely by DFT, which in a few left the potential's cell as it was.", "In our tests the cohesive energies of 22 transition metals missed by 0.4 eV per atom on average, and a compound carries its elements' errors in proportion.", "The states at the Fermi level are averaged over about 0.1 eV.", "A label such as As1 counts that element's sites, in the structure's order.", "The formation energy is relative to antiferromagnetic δ-Mn (lower in r²SCAN than its usual form) and black As (not its usual form).", "Our list of phases has no other structure of this formula, so none was compared.", "A non-collinear magnetic order, of which none was calculated, may be lower.", "r²SCAN can give a metal moments that are too large, or that the real one lacks, and can choose the wrong order."], "caution": "Some of these results are doubtful; see the notes after them.", "structure": {"cell": {"a": 8.608}, "sites": [["Mn", "12e", 0.3401, 0, 0], ["As", "12d", 0.25, 0, 0.5], ["As", "16f", 0.1634, 0.1634, 0.1634]], "relaxed_in": "r²SCAN", "before_relaxation": {"source": "a guess, made by putting other elements into another crystal's structure, and relaxing or resizing it with learned potentials", "space_group": "Im-3m", "cell": {"a": 8.493}, "sites": [["Mn", "12e", 0.3428, 0, 0], ["As", "12d", 0.25, 0, 0.5], ["As", "16f", 0.1627, 0.1627, 0.1627]]}}, "values": {"formation_energy_eV_per_atom": 0.014, "energy_above_hull_meV_per_atom": 282, "cohesive_energy_eV_per_atom": 2.96, "band_gap_eV": 0.0, "states_at_fermi_level_per_eV_per_atom": 0.46, "unenhanced_sommerfeld_coefficient_mJ_per_K2_per_mol_of_atoms": 1.09, "density_g_per_cm3": 7.18, "volume_Å3_per_atom": 15.95, "magnetic_order": "antiferromagnetic", "kind_of_order_is_decided_in_this_method": true, "net_moment_μB_per_formula_unit": 0.0, "dimensions_of_bonding": 3, "is_polar": false, "nearest_neighbours_Å": {"Mn–As": 2.5}, "neighbours": {"Mn": "8 As (4 at 2.50 and 4 at 2.55 Å) and 1 Mn at 2.75 Å [MnAs₈ square antiprism]", "As1": "4 Mn at 2.55 Å and 4 As at 3.04 Å", "As2": "3 Mn at 2.50 Å and 4 As (1 at 2.58 and 3 at 2.81 Å)"}, "lowest_mixture_of_other_formulas": [{"formula": "MnAs", "space_group": "P6_3/mmc", "share_of_atoms": 0.6, "formation_energy_eV_per_atom": -0.446, "structure_is_from": "the Materials Project"}, {"formula": "As", "share_of_atoms": 0.4}], "energy_above_that_mixture_meV_per_atom": 282}, "notes_on_the_results": {"notes": ["Through its 8 As, Mn shares a face with 1 Mn, edges with 4 Mn, and corners with 8 Mn.", "The relaxed crystal is itself among the listed phases, one built by analogy with a form of Re₃As₇.", "In its magnetic order, a distortion shifts atoms by up to 0.04 Å, which is averaged out in the structure that is given."]}, "run_times": {"relaxation_and_ground_state": ["The learned potential PET-OMat, first guess at the structure, which DFT may not use (20 atoms): 9 s on 4 vCPUs (Intel Xeon).", "r²SCAN single point, 4 runs (20 atoms): from 18 s (6×6×6 k-mesh, light settings) to 28 s (3×3×3 k-mesh, spin-polarised) on 4 vCPUs (Intel Xeon), summing to 94 s.", "r²SCAN single point, 32 runs (spin-polarised): from 15 s to 2.0 min (both of those: 20 atoms, 6×6×6 k-mesh, light settings) on 16 vCPUs, summing to 25 min.", "r²SCAN relaxation, 7 runs (spin-polarised): from 8 s (20 atoms, 5×5×5 k-mesh, 6 steps) to 3.2 min (40 atoms, 5×5×5 k-mesh, 7 steps) on 16 vCPUs, summing to 9.6 min.", "r²SCAN single point with band energies (40 atoms, 128 k-points, bands at 69 k-points, spin-polarised): 2.4 min on 16 vCPUs (Intel Xeon).", "Together these used 10 vCPU-hours."]}}